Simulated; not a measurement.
{"material": "amorphous Al₀.₆Dy₀.₄O₁.₅ on 4H-SiC", "family": "amorphous insulators on GaN and silicon carbide", "design": {"channel": "4H-SiC", "host": "Al", "guest": "Dy", "share": 0.4, "nitrogen": 0}, "what": "one cell of amorphous Al₀.₆Dy₀.₄O₁.₅", "formula": "Al26Dy18O66", "method": "Quenched from the melt with the learned potential PET-MAD, which also gave the vibrations, and relaxed with its cell in r²SCAN (our DFT code). The gap with vibrations is from one snapshot, so its difference from the gap at rest is noisy. A gap is at Γ. It passes over one filled level for every 20 anions, and up to as many empty ones that are spread over fewer than ten atoms. The optical permittivity is from r²SCAN in VASP.", "check_against_measurements": {"summary": "Barriers for holes were compared with 18 photoemission values from three groups, mostly of simple oxides on GaN. A change of insulator within one group's values was 0.63 eV off, against 1.03 eV for predicting no change, but among the metal oxides alone it was hardly better than predicting no change. Barriers for electrons failed the same check (1.6 eV off, no better than no change), and oxynitrides, the interface's own dipole and the other properties are unchecked.", "properties": {"barrier for holes": {"bar": "missed, with an error in a change of 0.63 eV, where 0.5 was allowed and predicting no change gives 1.03", "least_change_taken_as_resolved": "0.65 eV"}}, "failed": {"barrier for electrons": "an error in a change of 1.63 eV, against a bar of 0.50 and 1.60 for predicting no change"}}, "known_limit": "Against 12 measured cases on GaN and SiC, ten of this method's conduction edges were within about 0.8 eV, as often high as low. MgO's was about 3 eV too low, and that of an oxide of Al and Ti 1.5 eV too high. So a change in the barrier for electrons between insulators was no better than predicting none. Where our DFT code holds a lanthanide's 4f shell in the core, it uses pslibrary's PAW files with an added f projector. That projector was set by agreement with VASP, so a repeat in VASP isn't wholly independent.", "caveats": ["The learned potential treated Dy as Y. DFT has Dy with its 4f shell in the core, so the edges leave out any 4f levels.", "By our own rule, a cell is partly crystallised if its cations' strongest Bragg peak is over half a perfect crystal's. Glassy ones have 0.15 to 0.4 of it, and some lie between.", "The hybrid's gaps of these glasses can miss those of real films by about 2 eV either way. Silica's is 9.9 eV against a measured 8.9 (Afanas'ev and Stesmans, 2000), and MgO's barriers on GaN are 2.3 eV for holes and 0.1 for electrons, against a measured 1.2 and 2.8 (Supardan and colleagues, 2019)."], "quench_ps": 13.8, "partly_crystallised": false, "density_g_cm3": 5.432, "optical_permittivity_zz": 3.187, "gap_ev": {"r2scan": 4.128, "hse06": 5.178, "dielectric_dependent_pbe0": 6.519, "dielectric_dependent_pbe0_with_vibrations": 6.278}, "cations": {"Al": {"anions_around": 4.192, "median_bond_angstrom": 1.778}, "Dy": {"anions_around": 6.444, "median_bond_angstrom": 2.307}}, "largest_force_left_ev_angstrom": 0.029, "structure_from_learned_potential": {"lattice_angstrom": [[11.278, 0.0, 0.0], [0.0, 11.278, 0.0], [0.0, 0.0, 11.278]], "sites_fractional": [["Al", 0.0178, 0.6379, 0.0853], ["O", 0.7131, 0.6131, 0.0509], ["O", 0.335, 0.5634, 0.6038], ["Al", 0.8329, 0.3579, 0.7651], ["O", 0.1905, 0.0698, 0.9165], ["O", 0.7721, 0.6378, 0.5784], ["O", 0.4764, 0.7346, 0.9885], ["Dy", 0.5712, 0.8326, 0.8425], ["O", 0.2921, 0.2026, 0.0895], ["O", 0.098, 0.613, 0.9446], ["O", 0.1528, 0.2333, 0.7724], ["O", 0.4701, 0.4926, 0.7758], ["O", 0.9536, 0.3458, 0.669], ["O", 0.9401, 0.6816, 0.227], ["Dy", 0.3555, 0.4193, 0.4778], ["Al", 0.9312, 0.8309, 0.2739], ["Dy", 0.0604, 0.9419, 0.5177], ["O", 0.3247, 0.0778, 0.7007], ["Al", 0.1777, 0.0816, 0.7611], ["Al", 0.7764, 0.6749, 0.7304], ["O", 0.5818, 0.9258, 0.2412], ["Al", 0.5564, 0.4419, 0.6601], ["Al", 0.8295, 0.5523, 0.9533], ["O", 0.951, 0.9614, 0.9391], ["Dy", 0.9643, 0.6586, 0.4934], ["O", 0.7443, 0.4735, 0.2639], ["O", 0.5017, 0.3781, 0.3458], ["O", 0.6992, 0.8861, 0.9871], ["O", 0.9153, 0.514, 0.0804], ["Al", 0.851, 0.8702, 0.0196], ["Dy", 0.4756, 0.2488, 0.0775], ["O", 0.6134, 0.009, 0.7354], ["O", 0.0707, 0.758, 0.621], ["O", 0.1683, 0.3592, 0.5333], ["Al", 0.3333, 0.0701, 0.5473], ["Al", 0.553, 0.9387, 0.6093], ["O", 0.724, 0.3169, 0.4898], ["Dy", 0.6202, 0.6926, 0.4416], ["O", 0.2612, 0.9385, 0.503], ["O", 0.6572, 0.8708, 0.5169], ["O", 0.2743, 0.0059, 0.2424], ["Dy", 0.0258, 0.7457, 0.8105], ["Al", 0.207, 0.1367, 0.1963], ["O", 0.1294, 0.6557, 0.4134], ["O", 0.7277, 0.7103, 0.2801], ["Al", 0.0858, 0.0008, 0.0081], ["Al", 0.7436, 0.4693, 0.5417], ["Al", 0.7522, 0.2473, 0.949], ["Dy", 0.7296, 0.0773, 0.2016], ["O", 0.4647, 0.8293, 0.6713], ["Al", 0.1959, 0.872, 0.2104], ["O", 0.329, 0.7811, 0.2142], ["O", 0.8849, 0.5884, 0.8069], ["Dy", 0.2775, 0.7108, 0.0041], ["Al", 0.2301, 0.2275, 0.9403], ["Al", 0.3192, 0.5524, 0.7625], ["O", 0.3195, 0.1963, 0.4574], ["Al", 0.1678, 0.2355, 0.4363], ["O", 0.1589, 0.6304, 0.1546], ["O", 0.892, 0.2648, 0.3096], ["O", 0.0243, 0.4566, 0.2761], ["O", 0.0747, 0.8832, 0.3032], ["O", 0.3753, 0.2572, 0.8916], ["O", 0.297, 0.5271, 0.3234], ["O", 0.0652, 0.9853, 0.7172], ["O", 0.4854, 0.0403, 0.509], ["O", 0.5443, 0.4249, 0.0979], ["O", 0.7848, 0.4021, 0.9135], ["O", 0.1807, 0.4666, 0.7671], ["O", 0.0717, 0.1046, 0.1213], ["O", 0.1287, 0.3451, 0.9897], ["O", 0.4254, 0.7484, 0.4259], ["Dy", 0.492, 0.1802, 0.7711], ["O", 0.8526, 0.9153, 0.1704], ["Dy", 0.8833, 0.2085, 0.4958], ["Dy", 0.5371, 0.5471, 0.9473], ["Dy", 0.2921, 0.7519, 0.5938], ["O", 0.5662, 0.1697, 0.2317], ["O", 0.5861, 0.5186, 0.5257], ["Dy", 0.0004, 0.2916, 0.1433], ["Dy", 0.5732, 0.2188, 0.4244], ["O", 0.5203, 0.6145, 0.2546], ["O", 0.2675, 0.7068, 0.7921], ["O", 0.8129, 0.2043, 0.8076], ["O", 0.154, 0.8669, 0.0575], ["O", 0.0687, 0.1333, 0.4922], ["O", 0.9185, 0.7326, 0.9976], ["O", 0.6045, 0.2036, 0.9382], ["Al", 0.7812, 0.95, 0.4742], ["Al", 0.803, 0.6021, 0.1874], ["O", 0.8887, 0.8444, 0.4266], ["O", 0.4938, 0.3048, 0.6147], ["Dy", 0.6103, 0.7753, 0.1365], ["O", 0.8688, 0.0254, 0.5781], ["Al", 0.3773, 0.6588, 0.3032], ["O", 0.1532, 0.2501, 0.2846], ["Al", 0.5785, 0.4655, 0.244], ["Al", 0.881, 0.4171, 0.3299], ["Dy", 0.4242, 0.9332, 0.3385], ["Al", 0.1432, 0.559, 0.294], ["O", 0.8248, 0.2025, 0.0759], ["O", 0.3222, 0.5296, 0.9421], ["O", 0.6467, 0.6632, 0.8135], ["O", 0.7116, 0.4265, 0.6933], ["Al", 0.1727, 0.4772, 0.9244], ["O", 0.7444, 0.0793, 0.3953], ["O", 0.8838, 0.4794, 0.4696], ["Dy", 0.8593, 0.0128, 0.768], ["Al", 0.111, 0.3522, 0.6812], ["O", 0.8388, 0.8177, 0.7535]]}, "structure_after_r2scan": {"lattice_angstrom": [[11.028, -0.186, -0.057], [-0.186, 11.453, -0.04], [-0.057, -0.04, 11.338]], "sites_fractional": [["Al", 0.0177, 0.6443, 0.0856], ["O", 0.7112, 0.612, 0.0477], ["O", 0.3307, 0.5672, 0.6024], ["Al", 0.8306, 0.3497, 0.7607], ["O", 0.1922, 0.0781, 0.917], ["O", 0.7704, 0.6365, 0.5797], ["O", 0.476, 0.7342, 0.9894], ["Dy", 0.5692, 0.8255, 0.8402], ["O", 0.2922, 0.2101, 0.0914], ["O", 0.0951, 0.6117, 0.9461], ["O", 0.155, 0.2342, 0.7705], ["O", 0.4624, 0.4912, 0.7749], ["O", 0.9517, 0.341, 0.6634], ["O", 0.9424, 0.682, 0.2322], ["Dy", 0.3582, 0.4297, 0.4744], ["Al", 0.9289, 0.832, 0.2711], ["Dy", 0.0575, 0.9438, 0.5239], ["O", 0.3269, 0.0793, 0.7017], ["Al", 0.1779, 0.0846, 0.7625], ["Al", 0.773, 0.6717, 0.7321], ["O", 0.5882, 0.9285, 0.2392], ["Al", 0.5535, 0.4396, 0.6651], ["Al", 0.8241, 0.5424, 0.9526], ["O", 0.9478, 0.9744, 0.9405], ["Dy", 0.9593, 0.6666, 0.4805], ["O", 0.7407, 0.473, 0.2615], ["O", 0.4979, 0.3771, 0.342], ["O", 0.6998, 0.8811, 0.9824], ["O", 0.912, 0.5217, 0.0807], ["Al", 0.8539, 0.8759, 0.0191], ["Dy", 0.4823, 0.2458, 0.0791], ["O", 0.6231, 0.0006, 0.7369], ["O", 0.0649, 0.7593, 0.6172], ["O", 0.1758, 0.3542, 0.535], ["Al", 0.3366, 0.0673, 0.5491], ["Al", 0.5535, 0.9354, 0.6109], ["O", 0.7246, 0.318, 0.4889], ["Dy", 0.6189, 0.688, 0.4414], ["O", 0.2602, 0.9376, 0.5034], ["O", 0.6511, 0.8674, 0.5123], ["O", 0.2852, 0.0102, 0.2427], ["Dy", 0.0274, 0.7432, 0.8099], ["Al", 0.2148, 0.1377, 0.2005], ["O", 0.1364, 0.6549, 0.417], ["O", 0.7287, 0.7077, 0.2808], ["Al", 0.0892, 0.0055, 0.0086], ["Al", 0.7427, 0.4684, 0.5415], ["Al", 0.7593, 0.2402, 0.9484], ["Dy", 0.7354, 0.0834, 0.2073], ["O", 0.4581, 0.8292, 0.6701], ["Al", 0.201, 0.8784, 0.207], ["O", 0.3336, 0.7875, 0.2138], ["O", 0.8815, 0.5928, 0.814], ["Dy", 0.2755, 0.7145, 0.0031], ["Al", 0.2331, 0.2335, 0.9406], ["Al", 0.314, 0.5563, 0.759], ["O", 0.3286, 0.1909, 0.4584], ["Al", 0.1754, 0.2311, 0.44], ["O", 0.1612, 0.6356, 0.1566], ["O", 0.8881, 0.2625, 0.3108], ["O", 0.0231, 0.4537, 0.2742], ["O", 0.0778, 0.8818, 0.2989], ["O", 0.3833, 0.259, 0.8933], ["O", 0.296, 0.5284, 0.3205], ["O", 0.0653, 0.9833, 0.7186], ["O", 0.491, 0.0396, 0.5142], ["O", 0.5412, 0.4242, 0.0952], ["O", 0.7898, 0.3933, 0.9102], ["O", 0.1741, 0.4669, 0.7673], ["O", 0.0754, 0.1016, 0.1273], ["O", 0.128, 0.3453, 0.9882], ["O", 0.4255, 0.7469, 0.4236], ["Dy", 0.4971, 0.1773, 0.7734], ["O", 0.8459, 0.9138, 0.1711], ["Dy", 0.882, 0.2046, 0.4975], ["Dy", 0.526, 0.5477, 0.9494], ["Dy", 0.281, 0.7486, 0.5863], ["O", 0.5691, 0.1695, 0.2355], ["O", 0.5785, 0.5131, 0.5276], ["Dy", 0.0088, 0.2875, 0.1497], ["Dy", 0.5646, 0.221, 0.425], ["O", 0.5175, 0.614, 0.2514], ["O", 0.2584, 0.7058, 0.7896], ["O", 0.8086, 0.2001, 0.8033], ["O", 0.163, 0.8755, 0.0532], ["O", 0.0694, 0.1323, 0.4939], ["O", 0.9336, 0.749, 0.0035], ["O", 0.6088, 0.1906, 0.9442], ["Al", 0.7776, 0.9501, 0.472], ["Al", 0.802, 0.6003, 0.1863], ["O", 0.8867, 0.8501, 0.423], ["O", 0.4964, 0.3002, 0.622], ["Dy", 0.6157, 0.7792, 0.1359], ["O", 0.8659, 0.0235, 0.5801], ["Al", 0.3744, 0.6624, 0.2983], ["O", 0.1597, 0.2478, 0.2897], ["Al", 0.5725, 0.4669, 0.2409], ["Al", 0.876, 0.4134, 0.33], ["Dy", 0.4323, 0.9313, 0.3421], ["Al", 0.1406, 0.5616, 0.2939], ["O", 0.8338, 0.203, 0.076], ["O", 0.3189, 0.5354, 0.9423], ["O", 0.6386, 0.6579, 0.8104], ["O", 0.713, 0.4276, 0.6932], ["Al", 0.1669, 0.4784, 0.9241], ["O", 0.7437, 0.0795, 0.399], ["O", 0.8816, 0.4866, 0.4645], ["Dy", 0.8488, 0.0068, 0.7683], ["Al", 0.1127, 0.3488, 0.6796], ["O", 0.8362, 0.8141, 0.7555]]}, "run_times": ["r²SCAN and HSE06 on the channel's crystal in our DFT code (8 atoms): 8 s on 16 vCPUs (Intel Xeon).", "melt, quench and vibrations of the glass with PET-MAD, 6 runs (110 atoms): 1,160 to 1,350 s each on 4 vCPUs (Intel Xeon).", "r²SCAN relaxation of the glass in our DFT code, 6 runs (110 atoms): 170 to 516 s each on 16 vCPUs (Intel Xeon).", "levels of the glass in our DFT code, once with HSE06 and twice with dielectric-dependent PBE0, 6 runs (110 atoms): 285 to 752 s each on 16 vCPUs (Intel Xeon).", "melt and quench of the insulator on the channel with PET-MAD, 10 runs (280 atoms): 725 to 2,323 s each on 16 vCPUs (AMD EPYC, Intel Xeon).", "r²SCAN relaxation of the stack in our DFT code, 10 runs (376 atoms): 175 to 543 s each on 16 vCPUs (Intel Xeon)."]}